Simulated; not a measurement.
{"formula": "Ca3Sc2Si3O12", "space_group": "Ia-3d", "property": "shifts of the vibrations at Γ with pressure", "method": {"name": "harmonic modes at Γ, from force constants by perturbation theory in r²SCAN, in cells with 2% less and more volume, with the shape and atoms relaxed", "program": "The DFT code, with our own scripts for the modes and their slopes", "known_error": "In our tests on 14 insulators without moments, half of 62 measured slopes, all under 10 cm⁻¹ per GPa, were met within 0.4, and nine in ten within 1.1."}, "notes": ["A Grüneisen parameter is −d ln ν/d ln V, and a slope is that times the frequency over the bulk modulus, both at zero pressure and 0 K.", "In our tests, two codes' Grüneisen parameters differed by up to 0.15 for lines above 170 cm⁻¹, and mostly by up to 0.4 for those from 90 to 150, and none under 90 was compared. For a line near 90 cm⁻¹ that pressure softens fast, they were −5.9 and −4.4.", "Polar modes are taken at their transverse frequencies.", "The remaining notes are on the crystal's structure and ground state.", "The gap in r²SCAN is typically 20 to 30% too narrow, by our tests."], "values": {"highest_mode_slope_cm-1_per_GPa": 4.8, "highest_mode_gruneisen_parameter": 0.7, "least_gruneisen_parameter_of_modes_from_50_cm-1": 0.38, "modes": [{"frequency_cm-1": 118, "symmetry": "T1u", "allowed_in": "infrared", "gruneisen_parameter": 3.4, "slope_cm-1_per_GPa": 2.8, "kinetic_energy_and_motion": "Ca 51%, Sc 25%, O 17%"}, {"frequency_cm-1": 131, "symmetry": "T2u", "allowed_in": "neither Raman nor infrared", "gruneisen_parameter": 2.5, "slope_cm-1_per_GPa": 2.3, "kinetic_energy_and_motion": "Ca 63%, Sc 23%"}, {"frequency_cm-1": 149, "symmetry": "T1u", "allowed_in": "infrared", "gruneisen_parameter": 1.5, "slope_cm-1_per_GPa": 1.6, "kinetic_energy_and_motion": "O 44%, Ca 21%, Sc 20%"}, {"frequency_cm-1": 155, "symmetry": "A2u", "allowed_in": "neither Raman nor infrared", "gruneisen_parameter": 1.2, "slope_cm-1_per_GPa": 1.3, "kinetic_energy_and_motion": "O 57%, Sc 28%"}, {"frequency_cm-1": 161, "symmetry": "T2u", "allowed_in": "neither Raman nor infrared", "gruneisen_parameter": 1.2, "slope_cm-1_per_GPa": 1.3, "kinetic_energy_and_motion": "Sc 39%, Ca 35%, O 18%"}, {"frequency_cm-1": 166, "symmetry": "T2g", "allowed_in": "Raman", "gruneisen_parameter": 3.8, "slope_cm-1_per_GPa": 4.4, "kinetic_energy_and_motion": "Ca 92%"}, {"frequency_cm-1": 171, "symmetry": "T1g", "allowed_in": "neither Raman nor infrared", "gruneisen_parameter": 2.69, "slope_cm-1_per_GPa": 3.2, "kinetic_energy_and_motion": "Ca 94%"}, {"frequency_cm-1": 172, "symmetry": "Eg", "allowed_in": "Raman", "gruneisen_parameter": 0.84, "slope_cm-1_per_GPa": 1.0, "kinetic_energy_and_motion": "Ca 43%, O 36%, Si 21%; shifts SiO₄ groups"}, {"frequency_cm-1": 172, "symmetry": "A2g", "allowed_in": "neither Raman nor infrared", "gruneisen_parameter": 0.54, "slope_cm-1_per_GPa": 0.7, "kinetic_energy_and_motion": "Ca 44%, O 38%, Si 18%; shifts SiO₄ groups"}, {"frequency_cm-1": 180, "symmetry": "T1g", "allowed_in": "neither Raman nor infrared", "gruneisen_parameter": 1.76, "slope_cm-1_per_GPa": 2.2, "kinetic_energy_and_motion": "Ca 81%, O 17%"}, {"frequency_cm-1": 183, "symmetry": "T1u", "allowed_in": "infrared", "gruneisen_parameter": 0.89, "slope_cm-1_per_GPa": 1.1, "kinetic_energy_and_motion": "Ca 49%, O 29%"}, {"frequency_cm-1": 186, "symmetry": "Eu", "allowed_in": "neither Raman nor infrared", "gruneisen_parameter": 1.16, "slope_cm-1_per_GPa": 1.5, "kinetic_energy_and_motion": "O 38%, Sc 38%, Si 20%"}, {"frequency_cm-1": 198, "symmetry": "T2u", "allowed_in": "neither Raman nor infrared", "gruneisen_parameter": 1.02, "slope_cm-1_per_GPa": 1.4, "kinetic_energy_and_motion": "O 28%, Sc 27%, Ca 24%"}, {"frequency_cm-1": 205, "symmetry": "T1u", "allowed_in": "infrared", "gruneisen_parameter": 2.29, "slope_cm-1_per_GPa": 3.3, "kinetic_energy_and_motion": "Ca 54%, O 25%, Si 16%"}, {"frequency_cm-1": 217, "symmetry": "T2g", "allowed_in": "Raman", "gruneisen_parameter": 2.25, "slope_cm-1_per_GPa": 3.4, "kinetic_energy_and_motion": "O 67%, Si 21%; shifts SiO₄ groups"}, {"frequency_cm-1": 222, "symmetry": "T1g", "allowed_in": "neither Raman nor infrared", "gruneisen_parameter": 1.84, "slope_cm-1_per_GPa": 2.8, "kinetic_energy_and_motion": "O 64%, Si 25%; shifts SiO₄ groups"}, {"frequency_cm-1": 225, "symmetry": "T2g", "allowed_in": "Raman", "gruneisen_parameter": 1.88, "slope_cm-1_per_GPa": 2.9, "kinetic_energy_and_motion": "O 58%, Ca 27%"}, {"frequency_cm-1": 232, "symmetry": "Eu", "allowed_in": "neither Raman nor infrared", "gruneisen_parameter": 1.12, "slope_cm-1_per_GPa": 1.8, "kinetic_energy_and_motion": "Sc 45%, Ca 38%, O 16%"}, {"frequency_cm-1": 244, "symmetry": "T2u", "allowed_in": "neither Raman nor infrared", "gruneisen_parameter": 0.88, "slope_cm-1_per_GPa": 1.5, "kinetic_energy_and_motion": "O 43%, Sc 26%, Ca 21%"}, {"frequency_cm-1": 248, "symmetry": "T1u", "allowed_in": "infrared", "gruneisen_parameter": 1.27, "slope_cm-1_per_GPa": 2.2, "kinetic_energy_and_motion": "Sc 35%, O 30%, Ca 26%"}, {"frequency_cm-1": 253, "symmetry": "T2g", "allowed_in": "Raman", "gruneisen_parameter": 1.04, "slope_cm-1_per_GPa": 1.8, "kinetic_energy_and_motion": "Ca 56%, O 31%"}, {"frequency_cm-1": 254, "symmetry": "T2u", "allowed_in": "neither Raman nor infrared", "gruneisen_parameter": 1.5, "slope_cm-1_per_GPa": 2.6, "kinetic_energy_and_motion": "O 59%, Si 23%, Ca 16%"}, {"frequency_cm-1": 257, "symmetry": "A2u", "allowed_in": "neither Raman nor infrared", "gruneisen_parameter": 1.55, "slope_cm-1_per_GPa": 2.8, "kinetic_energy_and_motion": "Ca 68%, O 31%"}, {"frequency_cm-1": 258, "symmetry": "T1g", "allowed_in": "neither Raman nor infrared", "gruneisen_parameter": 1.6, "slope_cm-1_per_GPa": 2.9, "kinetic_energy_and_motion": "O 67%, Si 28%; shifts SiO₄ groups"}, {"frequency_cm-1": 259, "symmetry": "A1u", "allowed_in": "neither Raman nor infrared", "gruneisen_parameter": 1.06, "slope_cm-1_per_GPa": 1.9, "kinetic_energy_and_motion": "Sc 72%, O 28%"}, {"frequency_cm-1": 268, "symmetry": "T2u", "allowed_in": "neither Raman nor infrared", "gruneisen_parameter": 1.18, "slope_cm-1_per_GPa": 2.2, "kinetic_energy_and_motion": "O 54%, Sc 39%"}, {"frequency_cm-1": 274, "symmetry": "Eu", "allowed_in": "neither Raman nor infrared", "gruneisen_parameter": 1.27, "slope_cm-1_per_GPa": 2.4, "kinetic_energy_and_motion": "O 46%, Ca 27%, Sc 23%"}, {"frequency_cm-1": 278, "symmetry": "T1u", "allowed_in": "infrared", "gruneisen_parameter": 1.39, "slope_cm-1_per_GPa": 2.7, "kinetic_energy_and_motion": "O 49%, Sc 25%, Ca 23%"}, {"frequency_cm-1": 278, "symmetry": "T1g", "allowed_in": "neither Raman nor infrared", "gruneisen_parameter": 1.56, "slope_cm-1_per_GPa": 3.0, "kinetic_energy_and_motion": "Ca 84%, O 15%"}, {"frequency_cm-1": 301, "symmetry": "T1g", "allowed_in": "neither Raman nor infrared", "gruneisen_parameter": 1.41, "slope_cm-1_per_GPa": 3.0, "kinetic_energy_and_motion": "O 85%; turns SiO₄ groups"}, {"frequency_cm-1": 304, "symmetry": "T1u", "allowed_in": "infrared", "gruneisen_parameter": 0.76, "slope_cm-1_per_GPa": 1.6, "kinetic_energy_and_motion": "O 66%, Sc 29%; turns SiO₄ groups"}, {"frequency_cm-1": 305, "symmetry": "Eg", "allowed_in": "Raman", "gruneisen_parameter": 1.8, "slope_cm-1_per_GPa": 3.8, "kinetic_energy_and_motion": "O 99%; turns SiO₄ groups"}, {"frequency_cm-1": 305, "symmetry": "T2u", "allowed_in": "neither Raman nor infrared", "gruneisen_parameter": 1.98, "slope_cm-1_per_GPa": 4.2, "kinetic_energy_and_motion": "O 59%, Ca 21%"}, {"frequency_cm-1": 307, "symmetry": "A1u", "allowed_in": "neither Raman nor infrared", "gruneisen_parameter": 0.92, "slope_cm-1_per_GPa": 1.9, "kinetic_energy_and_motion": "O 55%, Si 40%; shifts SiO₄ groups"}, {"frequency_cm-1": 308, "symmetry": "T2g", "allowed_in": "Raman", "gruneisen_parameter": 0.95, "slope_cm-1_per_GPa": 2.0, "kinetic_energy_and_motion": "O 57%, Si 38%; shifts SiO₄ groups"}, {"frequency_cm-1": 315, "symmetry": "A2g", "allowed_in": "neither Raman nor infrared", "gruneisen_parameter": 1.92, "slope_cm-1_per_GPa": 4.2, "kinetic_energy_and_motion": "Ca 52%, O 42%"}, {"frequency_cm-1": 318, "symmetry": "Eu", "allowed_in": "neither Raman nor infrared", "gruneisen_parameter": 0.59, "slope_cm-1_per_GPa": 1.3, "kinetic_energy_and_motion": "O 44%, Sc 38%, Ca 17%"}, {"frequency_cm-1": 319, "symmetry": "T2g", "allowed_in": "Raman", "gruneisen_parameter": 1.24, "slope_cm-1_per_GPa": 2.7, "kinetic_energy_and_motion": "O 79%, Si 19%"}, {"frequency_cm-1": 322, "symmetry": "T1u", "allowed_in": "infrared", "gruneisen_parameter": 1.27, "slope_cm-1_per_GPa": 2.8, "kinetic_energy_and_motion": "O 64%, Sc 18%"}, {"frequency_cm-1": 325, "symmetry": "Eg", "allowed_in": "Raman", "gruneisen_parameter": 1.87, "slope_cm-1_per_GPa": 4.2, "kinetic_energy_and_motion": "Ca 51%, O 42%"}, {"frequency_cm-1": 337, "symmetry": "T1u", "allowed_in": "infrared", "gruneisen_parameter": 1.27, "slope_cm-1_per_GPa": 3.0, "kinetic_energy_and_motion": "Sc 57%, O 35%; stretches Sc–O"}, {"frequency_cm-1": 338, "symmetry": "T1g", "allowed_in": "neither Raman nor infrared", "gruneisen_parameter": 0.7, "slope_cm-1_per_GPa": 1.6, "kinetic_energy_and_motion": "O 84%; turns SiO₄ groups"}, {"frequency_cm-1": 347, "symmetry": "T2u", "allowed_in": "neither Raman nor infrared", "gruneisen_parameter": 1.47, "slope_cm-1_per_GPa": 3.5, "kinetic_energy_and_motion": "O 65%, Sc 32%"}, {"frequency_cm-1": 347, "symmetry": "T1g", "allowed_in": "neither Raman nor infrared", "gruneisen_parameter": 1.25, "slope_cm-1_per_GPa": 3.0, "kinetic_energy_and_motion": "O 93%; turns SiO₄ groups"}, {"frequency_cm-1": 352, "symmetry": "T1u", "allowed_in": "infrared", "gruneisen_parameter": 1.6, "slope_cm-1_per_GPa": 3.9, "kinetic_energy_and_motion": "O 40%, Sc 27%, Ca 27%"}, {"frequency_cm-1": 356, "symmetry": "T2g", "allowed_in": "Raman", "gruneisen_parameter": 1.42, "slope_cm-1_per_GPa": 3.5, "kinetic_energy_and_motion": "O 94%; turns SiO₄ groups"}, {"frequency_cm-1": 363, "symmetry": "Eu", "allowed_in": "neither Raman nor infrared", "gruneisen_parameter": 1.29, "slope_cm-1_per_GPa": 3.2, "kinetic_energy_and_motion": "O 87%; bends SiO₄ groups"}, {"frequency_cm-1": 368, "symmetry": "T2u", "allowed_in": "neither Raman nor infrared", "gruneisen_parameter": 1.38, "slope_cm-1_per_GPa": 3.5, "kinetic_energy_and_motion": "O 71%, Sc 20%"}, {"frequency_cm-1": 370, "symmetry": "A2u", "allowed_in": "neither Raman nor infrared", "gruneisen_parameter": 1.44, "slope_cm-1_per_GPa": 3.7, "kinetic_energy_and_motion": "Sc 61%, O 23%, Ca 17%"}, {"frequency_cm-1": 373, "symmetry": "A1g", "allowed_in": "Raman", "gruneisen_parameter": 1.59, "slope_cm-1_per_GPa": 4.1, "kinetic_energy_and_motion": "O 100%; turns SiO₄ groups"}, {"frequency_cm-1": 376, "symmetry": "Eg", "allowed_in": "Raman", "gruneisen_parameter": 1.0, "slope_cm-1_per_GPa": 2.6, "kinetic_energy_and_motion": "O 98%; bends SiO₄ groups"}, {"frequency_cm-1": 398, "symmetry": "T2u", "allowed_in": "neither Raman nor infrared", "gruneisen_parameter": 1.28, "slope_cm-1_per_GPa": 3.5, "kinetic_energy_and_motion": "Sc 50%, O 41%; stretches Sc–O"}, {"frequency_cm-1": 416, "symmetry": "Eu", "allowed_in": "neither Raman nor infrared", "gruneisen_parameter": 1.39, "slope_cm-1_per_GPa": 4.0, "kinetic_energy_and_motion": "O 58%, Sc 35%; stretches Sc–O"}, {"frequency_cm-1": 416, "symmetry": "A2u", "allowed_in": "neither Raman nor infrared", "gruneisen_parameter": 0.53, "slope_cm-1_per_GPa": 1.5, "kinetic_energy_and_motion": "O 90%; bends SiO₄ groups"}, {"frequency_cm-1": 417, "symmetry": "T1u", "allowed_in": "infrared", "gruneisen_parameter": 1.09, "slope_cm-1_per_GPa": 3.2, "kinetic_energy_and_motion": "O 94%; bends SiO₄ groups"}, {"frequency_cm-1": 421, "symmetry": "A2g", "allowed_in": "neither Raman nor infrared", "gruneisen_parameter": 1.02, "slope_cm-1_per_GPa": 3.0, "kinetic_energy_and_motion": "O 95%; bends SiO₄ groups"}, {"frequency_cm-1": 422, "symmetry": "A1u", "allowed_in": "neither Raman nor infrared", "gruneisen_parameter": 1.3, "slope_cm-1_per_GPa": 3.8, "kinetic_energy_and_motion": "O 85%; bends SiO₄ groups"}, {"frequency_cm-1": 442, "symmetry": "T1g", "allowed_in": "neither Raman nor infrared", "gruneisen_parameter": 0.78, "slope_cm-1_per_GPa": 2.4, "kinetic_energy_and_motion": "O 93%; bends SiO₄ groups"}, {"frequency_cm-1": 443, "symmetry": "T2g", "allowed_in": "Raman", "gruneisen_parameter": 1.09, "slope_cm-1_per_GPa": 3.4, "kinetic_energy_and_motion": "O 95%; bends SiO₄ groups"}, {"frequency_cm-1": 471, "symmetry": "T2u", "allowed_in": "neither Raman nor infrared", "gruneisen_parameter": 0.7, "slope_cm-1_per_GPa": 2.3, "kinetic_energy_and_motion": "O 91%; bends SiO₄ groups"}, {"frequency_cm-1": 479, "symmetry": "T1u", "allowed_in": "infrared", "gruneisen_parameter": 0.71, "slope_cm-1_per_GPa": 2.4, "kinetic_energy_and_motion": "O 65%, Si 24%; bends SiO₄ groups"}, {"frequency_cm-1": 481, "symmetry": "Eu", "allowed_in": "neither Raman nor infrared", "gruneisen_parameter": 0.9, "slope_cm-1_per_GPa": 3.0, "kinetic_energy_and_motion": "O 92%; bends SiO₄ groups"}, {"frequency_cm-1": 484, "symmetry": "T1g", "allowed_in": "neither Raman nor infrared", "gruneisen_parameter": 0.54, "slope_cm-1_per_GPa": 1.8, "kinetic_energy_and_motion": "O 72%, Si 28%; bends SiO₄ groups"}, {"frequency_cm-1": 485, "symmetry": "Eg", "allowed_in": "Raman", "gruneisen_parameter": 0.77, "slope_cm-1_per_GPa": 2.6, "kinetic_energy_and_motion": "O 99%; bends SiO₄ groups"}, {"frequency_cm-1": 500, "symmetry": "T2g", "allowed_in": "Raman", "gruneisen_parameter": 0.49, "slope_cm-1_per_GPa": 1.7, "kinetic_energy_and_motion": "O 73%, Si 26%; bends SiO₄ groups"}, {"frequency_cm-1": 504, "symmetry": "A1g", "allowed_in": "Raman", "gruneisen_parameter": 0.8, "slope_cm-1_per_GPa": 2.8, "kinetic_energy_and_motion": "O 100%; bends SiO₄ groups"}, {"frequency_cm-1": 509, "symmetry": "T1u", "allowed_in": "infrared", "gruneisen_parameter": 0.71, "slope_cm-1_per_GPa": 2.5, "kinetic_energy_and_motion": "O 66%, Si 21%; bends SiO₄ groups"}, {"frequency_cm-1": 541, "symmetry": "T1g", "allowed_in": "neither Raman nor infrared", "gruneisen_parameter": 0.74, "slope_cm-1_per_GPa": 2.8, "kinetic_energy_and_motion": "O 85%; bends SiO₄ groups"}, {"frequency_cm-1": 551, "symmetry": "T2g", "allowed_in": "Raman", "gruneisen_parameter": 0.69, "slope_cm-1_per_GPa": 2.7, "kinetic_energy_and_motion": "O 89%; bends SiO₄ groups"}, {"frequency_cm-1": 552, "symmetry": "A2g", "allowed_in": "neither Raman nor infrared", "gruneisen_parameter": 0.38, "slope_cm-1_per_GPa": 1.4, "kinetic_energy_and_motion": "O 65%, Si 35%; bends SiO₄ groups"}, {"frequency_cm-1": 553, "symmetry": "T2u", "allowed_in": "neither Raman nor infrared", "gruneisen_parameter": 0.73, "slope_cm-1_per_GPa": 2.8, "kinetic_energy_and_motion": "O 75%; bends SiO₄ groups"}, {"frequency_cm-1": 560, "symmetry": "T2u", "allowed_in": "neither Raman nor infrared", "gruneisen_parameter": 0.72, "slope_cm-1_per_GPa": 2.8, "kinetic_energy_and_motion": "O 80%; bends SiO₄ groups"}, {"frequency_cm-1": 582, "symmetry": "Eg", "allowed_in": "Raman", "gruneisen_parameter": 0.43, "slope_cm-1_per_GPa": 1.7, "kinetic_energy_and_motion": "O 74%, Si 24%; bends SiO₄ groups"}, {"frequency_cm-1": 591, "symmetry": "T1u", "allowed_in": "infrared", "gruneisen_parameter": 0.56, "slope_cm-1_per_GPa": 2.3, "kinetic_energy_and_motion": "O 71%, Si 20%; bends SiO₄ groups"}, {"frequency_cm-1": 599, "symmetry": "Eu", "allowed_in": "neither Raman nor infrared", "gruneisen_parameter": 0.54, "slope_cm-1_per_GPa": 2.2, "kinetic_energy_and_motion": "O 72%, Si 19%; bends SiO₄ groups"}, {"frequency_cm-1": 603, "symmetry": "T2g", "allowed_in": "Raman", "gruneisen_parameter": 0.52, "slope_cm-1_per_GPa": 2.2, "kinetic_energy_and_motion": "O 79%, Si 20%; bends SiO₄ groups"}, {"frequency_cm-1": 628, "symmetry": "A1u", "allowed_in": "neither Raman nor infrared", "gruneisen_parameter": 0.69, "slope_cm-1_per_GPa": 3.0, "kinetic_energy_and_motion": "O 81%; bends SiO₄ groups"}, {"frequency_cm-1": 813, "symmetry": "T1u", "allowed_in": "infrared", "gruneisen_parameter": 0.92, "slope_cm-1_per_GPa": 5.2, "kinetic_energy_and_motion": "O 56%, Si 44%; stretches Si–O antisymmetrically"}, {"frequency_cm-1": 819, "symmetry": "T2u", "allowed_in": "neither Raman nor infrared", "gruneisen_parameter": 0.87, "slope_cm-1_per_GPa": 4.9, "kinetic_energy_and_motion": "O 69%, Si 31%; stretches Si–O antisymmetrically"}, {"frequency_cm-1": 821, "symmetry": "T1g", "allowed_in": "neither Raman nor infrared", "gruneisen_parameter": 0.95, "slope_cm-1_per_GPa": 5.4, "kinetic_energy_and_motion": "O 62%, Si 38%; stretches Si–O antisymmetrically"}, {"frequency_cm-1": 830, "symmetry": "T1u", "allowed_in": "infrared", "gruneisen_parameter": 0.91, "slope_cm-1_per_GPa": 5.2, "kinetic_energy_and_motion": "O 57%, Si 42%; stretches Si–O antisymmetrically"}, {"frequency_cm-1": 834, "symmetry": "T2g", "allowed_in": "Raman", "gruneisen_parameter": 0.95, "slope_cm-1_per_GPa": 5.5, "kinetic_energy_and_motion": "O 57%, Si 43%; stretches Si–O antisymmetrically"}, {"frequency_cm-1": 835, "symmetry": "Eg", "allowed_in": "Raman", "gruneisen_parameter": 0.73, "slope_cm-1_per_GPa": 4.2, "kinetic_energy_and_motion": "O 100%; stretches Si–O symmetrically"}, {"frequency_cm-1": 838, "symmetry": "A2u", "allowed_in": "neither Raman nor infrared", "gruneisen_parameter": 0.75, "slope_cm-1_per_GPa": 4.3, "kinetic_energy_and_motion": "O 99%; stretches Si–O symmetrically"}, {"frequency_cm-1": 846, "symmetry": "T1g", "allowed_in": "neither Raman nor infrared", "gruneisen_parameter": 0.73, "slope_cm-1_per_GPa": 4.3, "kinetic_energy_and_motion": "O 96%; stretches Si–O symmetrically"}, {"frequency_cm-1": 854, "symmetry": "T2u", "allowed_in": "neither Raman nor infrared", "gruneisen_parameter": 0.85, "slope_cm-1_per_GPa": 5.0, "kinetic_energy_and_motion": "O 64%, Si 34%; stretches Si–O antisymmetrically"}, {"frequency_cm-1": 854, "symmetry": "Eu", "allowed_in": "neither Raman nor infrared", "gruneisen_parameter": 0.73, "slope_cm-1_per_GPa": 4.3, "kinetic_energy_and_motion": "O 96%; stretches Si–O symmetrically"}, {"frequency_cm-1": 860, "symmetry": "T2g", "allowed_in": "Raman", "gruneisen_parameter": 0.89, "slope_cm-1_per_GPa": 5.3, "kinetic_energy_and_motion": "O 57%, Si 43%; stretches Si–O antisymmetrically"}, {"frequency_cm-1": 862, "symmetry": "T2u", "allowed_in": "neither Raman nor infrared", "gruneisen_parameter": 0.8, "slope_cm-1_per_GPa": 4.8, "kinetic_energy_and_motion": "O 74%, Si 24%; stretches Si–O"}, {"frequency_cm-1": 866, "symmetry": "A1g", "allowed_in": "Raman", "gruneisen_parameter": 0.71, "slope_cm-1_per_GPa": 4.3, "kinetic_energy_and_motion": "O 100%; stretches Si–O symmetrically"}, {"frequency_cm-1": 873, "symmetry": "Eu", "allowed_in": "neither Raman nor infrared", "gruneisen_parameter": 0.85, "slope_cm-1_per_GPa": 5.1, "kinetic_energy_and_motion": "O 52%, Si 48%; stretches Si–O antisymmetrically"}, {"frequency_cm-1": 886, "symmetry": "T1u", "allowed_in": "infrared", "gruneisen_parameter": 0.83, "slope_cm-1_per_GPa": 5.1, "kinetic_energy_and_motion": "O 53%, Si 46%; stretches Si–O antisymmetrically"}, {"frequency_cm-1": 893, "symmetry": "Eg", "allowed_in": "Raman", "gruneisen_parameter": 0.87, "slope_cm-1_per_GPa": 5.4, "kinetic_energy_and_motion": "O 53%, Si 46%; stretches Si–O antisymmetrically"}, {"frequency_cm-1": 913, "symmetry": "T1g", "allowed_in": "neither Raman nor infrared", "gruneisen_parameter": 0.76, "slope_cm-1_per_GPa": 4.8, "kinetic_energy_and_motion": "O 64%, Si 36%; stretches Si–O antisymmetrically"}, {"frequency_cm-1": 949, "symmetry": "A1u", "allowed_in": "neither Raman nor infrared", "gruneisen_parameter": 0.78, "slope_cm-1_per_GPa": 5.1, "kinetic_energy_and_motion": "O 52%, Si 47%; stretches Si–O antisymmetrically"}, {"frequency_cm-1": 966, "symmetry": "A2g", "allowed_in": "neither Raman nor infrared", "gruneisen_parameter": 0.73, "slope_cm-1_per_GPa": 4.9, "kinetic_energy_and_motion": "O 61%, Si 39%; stretches Si–O antisymmetrically"}, {"frequency_cm-1": 994, "symmetry": "T2g", "allowed_in": "Raman", "gruneisen_parameter": 0.7, "slope_cm-1_per_GPa": 4.8, "kinetic_energy_and_motion": "O 59%, Si 41%; stretches Si–O antisymmetrically"}], "bulk_modulus_GPa": 144}, "structure": {"cell": {"a": 12.242}, "sites": [["Ca", "24c", 0.125, 0, 0.25], ["Sc", "16a", 0, 0, 0], ["Si", "24d", 0.375, 0, 0.25], ["O", "96h", 0.0402, 0.0504, 0.6586]], "relaxed_in": "r²SCAN", "starting_structure": "a measured one from the Crystallography Open Database"}, "ground_state": {"method": "r²SCAN", "program": "dft", "energy_above_hull_meV_per_atom": 0, "magnetic_order": "none"}, "notes_on_the_results": {"notes": ["A separate calculation of its harmonic spectrum, by frozen waves, found no imaginary mode at its own wavevectors."]}, "run_times": {"this_property": ["r²SCAN relaxation in a fixed cell, 3 runs (80 atoms, 4×4×4 k-mesh): from 29 s (2 steps) to 60 s (4 steps) on 16 vCPUs (AMD EPYC), summing to 2.2 min.", "r²SCAN DFPT Γ-point phonons with their ground state, 3 runs (80 atoms, 3×3×3 k-mesh): 3.0 to 3.7 min each on 16 vCPUs (AMD EPYC), summing to 10 min.", "Together these used 3.2 vCPU-hours."]}}